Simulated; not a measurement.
{"material": "Au(111) on NiSi₂(110) (fluorite structure)", "family": "metal films on silicides and a germanide", "design": {"metal": "Au(111)", "substrate": "NiSi2(110)"}, "interface": "Au(111) on NiSi₂(110) (fluorite structure)", "metal_structure": "fcc", "model": "A clean film on a clean face, at 0 K. It is strained to a common cell with at least six of its atoms to a layer, and never to a smaller one or a multiple of that, even where the two lattices match, so it usually meets the face at many different sites. The work of adhesion is the work to part them, or twice the metal's surface energy if that is less. The contact angle follows from it by the Young–Dupré equation.", "method": "r²SCAN+rVV10 with PAW at 450 eV, in the DFT code. The learned potential PET-MAD searched for the face's reconstruction and the film's placing, and DFT relaxed the lowest that it found, with the ceramic's lower half held and the film's outer layers rigid. There is no dipole correction. Each material's crystal and surface energy, and an insulator's band edges, were calculated once beforehand, and aren't among this design's timed runs.", "check_against_measurements": {"summary": "No measurement of wetting was found for these crystals, so the values are unchecked. On insulating oxides and halides, the same method's changes were 0.73 J/m² off, against 0.84 for predicting none.", "properties": {}}, "work_of_adhesion_J_per_m2": 2.33, "work_to_part_J_per_m2": 2.33, "work_to_part_before_sides_relax_J_per_m2": 2.51, "work_to_part_by_PET_MAD_J_per_m2": 1.68, "given_back_as_sides_relax_J_per_m2": {"film": 0.07, "ceramic": 0.11}, "contact_angle_degrees": 25, "metal_surface_energy_J_per_m2": 1.22, "ceramic_surface_energy_mean_of_both_faces_J_per_m2": 1.48, "first_layer_above_highest_ceramic_atom_angstrom": 2.11, "first_layer_to_nearest_ceramic_atom": {"Au–Ni": {"least_angstrom": 2.56, "mean_angstrom": 2.96, "film_atoms": 11, "film_atoms_near_the_least": 7, "near_means_within_angstrom": 0.35}, "Au–Si": {"least_angstrom": 2.39, "mean_angstrom": 2.57, "film_atoms": 11, "film_atoms_near_the_least": 10, "near_means_within_angstrom": 0.35}}, "in_the_top_angstrom_of_a_cell_of_the_bare_face": "2 Si and 1 Ni", "area_angstrom2": 81.8, "film_principal_strains": [0.0434, -0.0215], "angle_as_laid_between_film_shortest_in_plane_bond_and_face_shortest_repeat_degrees": 19.5, "k_mesh": [4, 3, 1], "crystals": ["NiSi₂ is indexed in Fm-3m, with a = 5.376 Å, as DFT relaxed it. It started from the Crystallography Open Database's entry 1537763, which PET-MAD relaxed first."], "structure_relaxed_by_PET_MAD": {"cell_angstrom": [[7.603, 0.0, 0.0], [0.0, 10.752, 0.0], [0.0, 0.0, 28.027]], "elements": ["Ni", "Ni", "Ni", "Ni", "Si", "Si", "Si", "Si", "Si", "Si", "Si", "Si", "Ni", "Ni", "Ni", "Ni", "Si", "Si", "Si", "Si", "Si", "Si", "Si", "Si", "Ni", "Ni", "Ni", "Ni", "Si", "Si", "Si", "Si", "Si", "Si", "Si", "Si", "Ni", "Ni", "Ni", "Ni", "Si", "Si", "Si", "Si", "Si", "Si", "Si", "Si", "Ni", "Ni", "Ni", "Ni", "Si", "Si", "Si", "Si", "Si", "Si", "Si", "Si", "Au", "Au", "Au", "Au", "Au", "Au", "Au", "Au", "Au", "Au", "Au", "Au", "Au", "Au", "Au", "Au", "Au", "Au", "Au", "Au", "Au", "Au", "Au", "Au", "Au", "Au", "Au", "Au", "Au", "Au", "Au", "Au", "Au", "Au", "Au", "Au", "Au", "Au", "Au", "Au", "Au", "Au", "Au", "Au"], "positions_angstrom": [[1.898, 2.687, 5.594], [1.898, 8.063, 5.594], [5.7, 2.687, 5.594], [5.7, 8.063, 5.594], [7.601, 1.258, 5.5], [7.601, 6.635, 5.5], [3.799, 1.258, 5.5], [3.799, 6.635, 5.5], [7.601, 4.116, 5.5], [7.601, 9.492, 5.5], [3.799, 4.116, 5.5], [3.799, 9.492, 5.5], [0.001, 10.752, 7.509], [0.001, 5.376, 7.509], [3.803, 10.752, 7.509], [3.803, 5.376, 7.509], [1.901, 4.031, 7.402], [1.901, 9.407, 7.402], [5.703, 4.031, 7.402], [5.703, 9.407, 7.402], [1.901, 1.345, 7.402], [1.901, 6.721, 7.402], [5.703, 1.345, 7.402], [5.703, 6.721, 7.402], [1.901, 2.688, 9.35], [1.901, 8.064, 9.35], [5.702, 2.688, 9.35], [5.702, 8.064, 9.35], [0.0, 1.344, 9.35], [0.0, 6.72, 9.35], [3.802, 1.344, 9.35], [3.802, 6.72, 9.35], [0.0, 4.032, 9.35], [0.0, 9.408, 9.35], [3.802, 4.032, 9.35], [3.802, 9.408, 9.35], [-0.021, -0.01, 11.224], [0.023, 5.375, 11.252], [3.786, -0.032, 11.251], [3.81, 5.414, 11.259], [1.912, 4.039, 11.263], [1.874, 9.409, 11.248], [5.713, 4.07, 11.221], [5.699, 9.393, 11.28], [1.893, 1.313, 11.245], [1.892, 6.726, 11.238], [5.698, 1.308, 11.211], [5.727, 6.736, 11.294], [1.924, 2.646, 13.032], [1.847, 8.079, 13.037], [5.726, 2.686, 12.95], [5.721, 8.09, 13.133], [-0.007, 1.39, 13.12], [-0.005, 6.656, 13.223], [3.87, 1.358, 13.109], [3.748, 6.745, 13.176], [0.007, 3.989, 13.194], [0.002, 9.481, 13.206], [3.815, 3.966, 13.072], [3.772, 9.39, 13.182], [4.674, 7.062, 15.458], [9.543, 6.304, 15.033], [6.79, 5.202, 15.207], [5.127, 10.037, 15.179], [2.427, 9.173, 15.401], [7.298, 8.144, 15.471], [5.88, 13.016, 15.476], [3.074, 12.023, 15.381], [7.868, 11.042, 15.253], [3.956, 15.051, 15.441], [8.837, 14.111, 15.46], [6.219, 6.832, 17.809], [3.419, 5.885, 17.766], [8.306, 4.924, 17.752], [6.88, 9.816, 17.745], [4.134, 8.808, 17.773], [8.974, 7.828, 17.758], [7.592, 12.71, 17.749], [4.799, 11.697, 17.761], [9.631, 10.762, 17.754], [5.558, 14.701, 17.781], [2.775, 13.689, 17.81], [7.855, 6.529, 20.16], [5.09, 5.552, 20.16], [2.326, 4.574, 20.16], [8.546, 9.462, 20.16], [5.782, 8.484, 20.16], [3.017, 7.507, 20.16], [9.238, 12.394, 20.16], [6.473, 11.417, 20.16], [3.708, 10.439, 20.16], [7.164, 14.349, 20.16], [4.399, 13.372, 20.16], [4.63, 7.181, 22.528], [9.468, 6.203, 22.528], [6.703, 5.226, 22.528], [5.321, 10.113, 22.528], [2.556, 9.136, 22.528], [7.394, 8.158, 22.528], [6.012, 13.046, 22.528], [3.247, 12.068, 22.528], [8.086, 11.091, 22.528], [3.939, 15.001, 22.528], [8.777, 14.023, 22.528]]}, "structure_relaxed_by_DFT": {"cell_angstrom": [[7.603, 0.0, 0.0], [0.0, 10.752, 0.0], [0.0, 0.0, 28.027]], "elements": ["Ni", "Ni", "Ni", "Ni", "Si", "Si", "Si", "Si", "Si", "Si", "Si", "Si", "Ni", "Ni", "Ni", "Ni", "Si", "Si", "Si", "Si", "Si", "Si", "Si", "Si", "Ni", "Ni", "Ni", "Ni", "Si", "Si", "Si", "Si", "Si", "Si", "Si", "Si", "Ni", "Ni", "Ni", "Ni", "Si", "Si", "Si", "Si", "Si", "Si", "Si", "Si", "Ni", "Ni", "Ni", "Ni", "Si", "Si", "Si", "Si", "Si", "Si", "Si", "Si", "Au", "Au", "Au", "Au", "Au", "Au", "Au", "Au", "Au", "Au", "Au", "Au", "Au", "Au", "Au", "Au", "Au", "Au", "Au", "Au", "Au", "Au", "Au", "Au", "Au", "Au", "Au", "Au", "Au", "Au", "Au", "Au", "Au", "Au", "Au", "Au", "Au", "Au", "Au", "Au", "Au", "Au", "Au", "Au"], "positions_angstrom": [[1.898, 2.687, 5.594], [1.898, 8.063, 5.594], [5.7, 2.687, 5.594], [5.7, 8.063, 5.594], [7.601, 1.258, 5.5], [7.601, 6.635, 5.5], [3.799, 1.258, 5.5], [3.799, 6.635, 5.5], [7.601, 4.116, 5.5], [7.601, 9.492, 5.5], [3.799, 4.116, 5.5], [3.799, 9.492, 5.5], [0.001, 10.752, 7.509], [0.001, 5.376, 7.509], [3.803, 10.752, 7.509], [3.803, 5.376, 7.509], [1.901, 4.031, 7.402], [1.901, 9.407, 7.402], [5.703, 4.031, 7.402], [5.703, 9.407, 7.402], [1.901, 1.345, 7.402], [1.901, 6.721, 7.402], [5.703, 1.345, 7.402], [5.703, 6.721, 7.402], [1.901, 2.688, 9.35], [1.901, 8.064, 9.35], [5.702, 2.688, 9.35], [5.702, 8.064, 9.35], [0.0, 1.344, 9.35], [0.0, 6.72, 9.35], [3.802, 1.344, 9.35], [3.802, 6.72, 9.35], [0.0, 4.032, 9.35], [0.0, 9.408, 9.35], [3.802, 4.032, 9.35], [3.802, 9.408, 9.35], [-0.029, -0.015, 11.231], [0.024, 5.381, 11.249], [3.774, -0.035, 11.247], [3.816, 5.417, 11.245], [1.913, 4.058, 11.236], [1.867, 9.402, 11.247], [5.715, 4.072, 11.216], [5.691, 9.39, 11.27], [1.884, 1.314, 11.228], [1.896, 6.729, 11.23], [5.684, 1.3, 11.209], [5.729, 6.74, 11.287], [1.906, 2.674, 12.991], [1.854, 8.059, 13.039], [5.708, 2.682, 12.948], [5.709, 8.089, 13.12], [-0.01, 1.401, 13.095], [-0.011, 6.661, 13.212], [3.829, 1.375, 13.078], [3.752, 6.727, 13.164], [-0.007, 3.987, 13.163], [0.002, 9.461, 13.186], [3.806, 3.983, 13.048], [3.775, 9.396, 13.178], [4.688, 7.051, 15.425], [9.553, 6.286, 15.072], [6.782, 5.189, 15.182], [5.154, 10.038, 15.18], [2.453, 9.172, 15.375], [7.323, 8.137, 15.423], [5.883, 12.993, 15.464], [3.1, 12.011, 15.368], [7.881, 11.033, 15.213], [3.959, 15.021, 15.42], [8.847, 14.084, 15.422], [6.236, 6.838, 17.739], [3.431, 5.892, 17.703], [8.328, 4.951, 17.675], [6.895, 9.821, 17.676], [4.154, 8.814, 17.703], [8.992, 7.84, 17.694], [7.615, 12.716, 17.686], [4.811, 11.697, 17.715], [9.637, 10.765, 17.703], [5.591, 14.718, 17.713], [2.794, 13.699, 17.744], [7.885, 6.553, 20.044], [5.12, 5.576, 20.044], [2.356, 4.598, 20.044], [8.576, 9.486, 20.044], [5.812, 8.508, 20.044], [3.047, 7.531, 20.044], [9.268, 12.418, 20.044], [6.503, 11.44, 20.044], [3.738, 10.463, 20.044], [7.194, 14.373, 20.044], [4.429, 13.396, 20.044], [4.66, 7.205, 22.411], [9.498, 6.227, 22.411], [6.733, 5.25, 22.411], [5.351, 10.137, 22.411], [2.586, 9.16, 22.411], [7.424, 8.182, 22.411], [6.042, 13.07, 22.411], [3.277, 12.092, 22.411], [8.116, 11.115, 22.411], [3.969, 15.025, 22.411], [8.807, 14.047, 22.411]]}, "run_times": ["search of a film's placings with PET-MAD (104 atoms): 63 s on 16 vCPUs (AMD EPYC).", "r²SCAN+rVV10 relaxation of a slab, 5 runs (44 to 104 atoms): 37 to 416 s each on 16 vCPUs (AMD EPYC, Intel Xeon)."]}